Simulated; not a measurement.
{"formula": "C6H14N2", "space_group": "P2_1/c", "property": "band gap", "method": {"name": "HSE06, without phonons or spin–orbit coupling, but for the values that name the coupling", "program": "dft", "known_error": "In our tests on crystals of molecules or rare-gas atoms, HSE06's gap was 2 to 4.6 eV narrower than our G₀W₀'s and 3.8 narrower than one measured band gap, though 0.3 above one edge of absorption."}, "notes": ["HSE06's band edges were sought on its k-mesh, at points where the ground state's bands lie at or near their edges, and where its own levels pointed to a narrower gap. So a place that symmetry doesn't fix is usually taken from those bands, and is only rough.", "Coordinates of k are in the reciprocal axes of the conventional cell."], "caution": "The crystal's structure or ground state is in some doubt; see the notes after the results.", "structure": {"cell": {"a": 5.717, "b": 10.753, "c": 5.405, "beta": 98.48}, "sites": [["C", "4e", 0.0583, 0.1143, 0.3981], ["C", "4e", 0.2129, 0.0543, 0.6171], ["C", "4e", 0.3314, 0.6372, 0.3233], ["H", "4e", 0.0743, 0.2156, 0.4112], ["H", "4e", 0.1201, 0.0852, 0.2221], ["H", "4e", 0.1619, 0.0907, 0.7933], ["H", "4e", 0.2808, 0.603, 0.5011], ["H", "4e", 0.3086, 0.7381, 0.3186], ["H", "4e", 0.3985, 0.0788, 0.6146], ["H", "4e", 0.5178, 0.615, 0.3235], ["N", "4e", 0.1891, 0.5806, 0.1077]], "relaxed_in": "r²SCAN+rVV10", "starting_structure": "a measured one from the Crystallography Open Database"}, "values": {"band_gap_eV": 5.89, "gap_type": "indirect, but nearly direct", "valence_top_at": "zone-boundary point k = (0, 0.5, 0.5)", "conduction_bottom_at": "near k = (0.1, 0, 0.4)", "least_direct_gap_eV": 5.91, "least_direct_gap_at": "near k = (0.05, 0, 0.45)", "band_gap_with_spin_orbit_eV": 5.89}, "ground_state": {"method": "r²SCAN+rVV10", "program": "dft", "energy_above_hull_meV_per_atom": 122, "band_gap_eV": 4.87, "magnetic_order": "none"}, "notes_on_the_results": {"notes": ["Spin–orbit coupling doesn't change the gap in r²SCAN on this structure, and so is taken not to change HSE06's.", "The remaining notes are on the crystal's structure and ground state.", "Its volume ends 9% smaller and its cell's c ends 6% shorter than in the measured structure from which it began. The calculation leaves out thermal and zero-point expansion.", "Learned potentials relaxed some other structures of this formula and put them higher, and DFT didn't calculate them, so one may still be lower."]}, "run_times": {"this_property": ["HSE06 single point with band energies (44 atoms, 18 k-points, bands at 8 k-points): 14 s on 16 vCPUs (AMD EPYC).", "r²SCAN single point (44 atoms, 32 k-points): 13 s on 4 vCPUs (Intel Xeon).", "r²SCAN single point (44 atoms, 112 k-points): 9 s on 16 vCPUs (AMD EPYC).", "r²SCAN single point with band energies, 3 runs (44 atoms, 32 k-points): from 6 s (bands at 10 k-points) to 10 s (bands at 96 k-points) on 16 vCPUs (AMD EPYC), summing to 23 s.", "r²SCAN+SOC single point with band energies (44 atoms, 32 k-points, with a search for the band edges over many further k-points): 18 s on 16 vCPUs (AMD EPYC).", "Together these used 18 vCPU-minutes.", "Of these, the runs added for a study of the band edges with spin–orbit coupling (methods run: r²SCAN, r²SCAN+SOC) used 14 vCPU-minutes.", "A calculation may also rest on runs that weren't added for it."]}}